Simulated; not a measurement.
{"property": "capture of carriers at a defect's level", "host": "β-Si₃N₄", "formula": "Si3N4", "space_group": "P6_3/m", "defect": "Ge on a site of N", "symbol": "Ge_N", "level": "(-2/-3)", "lies_on": "site 2 of N's 2 kinds (3 Si at a mean 1.74 Å in the crystal)", "series": ["Capture at the levels of Ge_N in β-Si₃N₄", "Capture at the (-2/-3) level of Ge_N in β-Si₃N₄, alone and with a neighbouring defect", "Capture at the (-2/-3) level of defects on a site of N in β-Si₃N₄", "Capture at the (-2/-3) level of Ge on an anion's site, in several hosts"], "method": "Every value is calculated by DFT, and not measured, in our plane-wave PAW DFT code. Each is under its method's name: the screened hybrid HSE06; DD-r²SCAN, which is r²SCAN with a share of 1/ε∞ = 0.248 of unscreened exact exchange; the middle-range hybrid HISS; or plain r²SCAN, whose gap is too narrow. The cell has 168 sites, on r²SCAN's lattice, with one mean-value k-point and smooth cutoffs centred on 480 eV (HSE06 and HISS) and 510 eV (DD-r²SCAN and r²SCAN). Each charge's start came from a search of many sites, shapes and spins in r²SCAN and HSE06. HSE06 relaxed those starts. To find two states that a downhill path joins, one charge's structure is then given the other charge and relaxed. Each method relaxed both states at those spins, and followed each along the line through the minima, with closed shells kept unpolarised. Lower electronic states were searched for at both minima's structures, and not at the other points. The points take a looser SCF tolerance than the default, which moved a test's energy by under 0.2 meV. Where the carrier leaves its orbital on the defect, the difference of the two curves is extended as a straight line. Levels have Kumagai and Oba's correction (Phys. Rev. B 89, 195205), and count from that method's own band edges. The ions beyond the cell are added, as a second vibration that a point charge displaces, to the relaxation energies, Huang–Rhys factors, light, barriers and cross-sections. Cross-sections follow Alkauskas, Yan and Van de Walle (Phys. Rev. B 90, 075202), on each method's anharmonic curves. All take HSE06's electron–phonon coupling with the bands within 26 meV of the edge, uncorrected for the cell's charge, and a point charge's Sommerfeld factor at HSE06's harmonic mean mass. That analysis is by our own code. There is no spin–orbit coupling, dispersion term, vibrational entropy or narrowing of the gap by vibrations.", "lab_check": {"result": "This kind missed most of the marks that were set before it was compared with measurements. Only its levels passed. The figures are HSE06's, mostly for Si, Ge and GaN, and no gate oxide or silicon nitride was checked.", "levels": "Passed in HSE06 and DD-r²SCAN, and missed in the other two. 55 of 57 were found, and missed by 0.13 eV on average (10% of the gap), and by up to 0.67. DD-r²SCAN's missed by 0.13, HISS's by 0.18 and r²SCAN's by 0.28. Differences within a host missed by 0.14 eV, which is 90% of their mean size, though those over 0.2 eV had the right sign in 93% of pairs. The only three in oxides (Ga₂O₃ and ZnO) were all about 0.4 eV too shallow (34 to 71% of their depth). HSE06's gaps of GaN and AlN are 8% too narrow, and the other hybrids' 5 to 16% too wide. Oxides' gaps may be further off.", "relaxation_energies": "Missed. 20 were too large by 0.17 eV on average (53% of the measured mean), as an offset and not a factor, and the other hybrids' were larger still. In GaN about 0.07 eV of that comes from how the measured ones are defined. Changes within a host were good to 28%, and those over 0.1 eV had the right sign in 96% of pairs. Ten phonon energies were 37% too low, largely as they leave out the ions beyond the cell.", "light": "Missed. All 16 energies were too low, by 0.45 eV on average (17%; DD-r²SCAN's missed by 12% and HISS's by 11%) and by up to 1.3 in ZnO, though changes over 0.2 eV within a host all had the right sign. Ten widths in GaN were within 11% on average, but their order was unreliable.", "cross_sections": "Missed badly. 30 of 44 got a value. The 16 that release under three times their relaxation energy were off by a median factor of 10, and by up to 10⁵. The other 14 were off by a median factor of about 6,000, and by up to 10¹⁰ or more, nearly all too low, as were all 7 at attractive centres.", "barriers": "Missed. The cross-sections' own had a value for only 11, which missed by 0.02 eV on average, or as much as their size. Of the 16 classical barriers on the curves, 8 were under 0.1 eV, and the rest were 0.12 to 2.3 eV. So a high barrier or a small cross-section here doesn't show that the real capture is slow."}, "known_error": "A random sample, of 69 levels of 25 defects, was repeated in HSE06 in a cell about twice as large, at one k-point. In gaps over 2 eV the levels moved by 0.3% of the gap on average, the relaxation energies by 1.5% of their mean and the barriers by 5% of theirs. In narrower gaps those were 1.3%, 7% and 27%, the last mostly in a few cases. Cross-sections typically moved under twofold, but at worst by over 10⁵ (in Ge). By the later, fuller set of those repeats, about one in nine distances between the minima, and one in seven Huang–Rhys factors, moved by 10% or more. Searching 26 crossings in all coordinates changed their barriers by about 20% of their mean, and lowered 5 by over 0.1 eV. In a small cell, VASP's HSE06 repeated 172 sums of the two relaxation energies to 0.3% of their mean in the wider gaps, and to 0.5% in the narrower. In one more it ended in another electronic state, and was 55% higher. A barrier that rests on an extended curve is rough. Searching 47 defects again, with three times the random moves, found a state that was over 0.1 eV lower at 5 of their 154 stable charges (3%), all in oxides.", "definitions": "Q is the mass-weighted distance along the straight line from the higher charge's minimum (x = 0) to the lower's (x = 1). A charge's relaxation energy is its energy at the other's structure above its own minimum. Its phonon energy is from the cell's curvature along Q about that minimum, and its Huang–Rhys factor counts the phonons in its relaxation. A barrier on the curves is the least classical energy at which the two states meet, with the carrier at its band's edge. Tunnelling or a crossing off the line can make a real activation energy far lower, and a repulsive centre's field adds to it. Marcus's is (released − λ)²/4λ, for the mean relaxation energy λ, where the two are within twofold. A capture is inverted if it releases more than the final charge's relaxation energy. Light's energies are vertical ones, between the level and that band's edge. They're given where they lie in the gap and both charges keep the carrier on the defect, and don't show that it glows. A width is at half height, for a Gaussian. It takes one vibration along the line for all those in the cell, and so is narrower than they would give wherever soft and stiff ones both take part. A cross-section is for direct capture by many phonons alone, into one final structure, and is the coefficient over √(3kT/m), with the density-of-states mass. It leaves out capture through excited or hydrogen-like states, other vibrations, Auger capture and light, so a real one can be far larger. The carrier is taken to be in its band, though many oxides trap holes by themselves. A host's atom between the sites, with an empty site beside it, has sometimes just swung aside by about 1 Å, with its bonds whole. A small v is a vacancy.", "notes_with_values_in_HSE06_unless_they_name_another_method": ["Some of these results are doubtful; see the notes after them."], "band_gap_eV": {"HSE06": 5.77, "DD-r²SCAN": 6.95, "HISS": 6.62, "r²SCAN": 4.99}, "level_above_valence_band_eV": {"HSE06": 5.09, "DD-r²SCAN": 5.83, "HISS": 5.8, "r²SCAN": 4.53}, "distance_between_the_minima_u½Å": {"HSE06": 2.06, "DD-r²SCAN": 2.02, "HISS": 2.06, "r²SCAN": 2.03}, "longest_move_of_an_atom_Å": {"HSE06": 0.18, "DD-r²SCAN": 0.19, "HISS": 0.19, "r²SCAN": 0.18}, "part_of_each_relaxation_energy_from_ions_beyond_the_cell_eV": 0.21, "states": [{"charge": -2, "net_spin_μB": 1, "structure_in_HSE06": "One Ge lies between the sites, with 4 Si at 2.20 to 2.83 Å. A 3-fold site of N is empty, 1.14 Å from the Ge.", "relaxation_energy_eV": {"HSE06": 1.68, "DD-r²SCAN": 1.78, "HISS": 1.83, "r²SCAN": 1.67}, "phonon_energy_meV": {"HSE06": 49, "DD-r²SCAN": 53, "HISS": 52, "r²SCAN": 50}, "Huang_Rhys_factor": {"HSE06": 31.0, "DD-r²SCAN": 32.0, "HISS": 33.0, "r²SCAN": 31.0}}, {"charge": -3, "net_spin_μB": 0, "structure_in_HSE06": "One Ge lies between the sites, with 4 Si at 2.22 to 2.82 Å. A 3-fold site of N is empty, 1.15 Å from the Ge. Of the host's other atoms, these have drawn together: Si–Si from 3.05 to 2.43 Å and Si–Si from 3.05 to 2.42 Å.", "relaxation_energy_eV": {"HSE06": 1.48, "DD-r²SCAN": 1.57, "HISS": 1.61, "r²SCAN": 1.41}, "phonon_energy_meV": {"HSE06": 60, "DD-r²SCAN": 62, "HISS": 62, "r²SCAN": 60}, "Huang_Rhys_factor": {"HSE06": 23.0, "DD-r²SCAN": 23.0, "HISS": 24.0, "r²SCAN": 22.0}}], "electron_capture": {"reaction": "Ge_N(-2) + e⁻ → Ge_N(-3)", "centre": "repulsive", "energy_released_eV": {"HSE06": 0.68, "DD-r²SCAN": 1.12, "HISS": 0.83, "r²SCAN": 0.46}, "barrier_on_the_curves_eV": {"DD-r²SCAN": 0.04}, "Marcus's_barrier_eV": {"HSE06": 0.13, "DD-r²SCAN": 0.05, "HISS": 0.12, "r²SCAN": 0.19}, "absorbed_light_that_frees_the_carrier_eV": {"HSE06": 2.36, "DD-r²SCAN": 2.9, "HISS": 2.66, "r²SCAN": 2.13}, "doubts_on_the_cross_section": "A point charge overstates the repulsion of so heavy or weakly screened a carrier.", "direct_multiphonon_cross_section_at_300_K_cm²": {"HSE06": 5.7e-21, "DD-r²SCAN": 1.5e-19, "HISS": 1.1e-20, "r²SCAN": 4.9e-22}, "its_range_among_the_hybrids_in_decades": 1.4, "in_HSE06": {"coupling_eV_per_u½Å": 0.091, "coupling_taken_at": "Ge_N(-3)", "Sommerfeld_factor_at_300_K": 1.1e-05, "coefficient_at_300_K_cm³_per_s": 7.9e-14, "cross_section_cm²": {"150 K": 6.1e-23, "450 K": 6.3e-20}, "its_activation_energy_near_300_K_eV": 0.16}}, "hole_capture": {"reaction": "Ge_N(-3) + h⁺ → Ge_N(-2)", "centre": "attractive", "energy_released_eV": {"HSE06": 5.09, "DD-r²SCAN": 5.83, "HISS": 5.8, "r²SCAN": 4.53}, "barrier_rests_on_an_extended_curve_in": "HSE06, DD-r²SCAN, HISS and r²SCAN", "barrier_on_the_curves_eV": {"DD-r²SCAN": "over 2.5", "HISS": "over 2.5"}, "Marcus's_barrier_eV": {"HSE06": 1.95, "DD-r²SCAN": "over 2.5", "HISS": 2.41, "r²SCAN": 1.45}, "emitted_light_eV": {"HSE06": 3.41, "DD-r²SCAN": 4.05, "HISS": 3.97, "r²SCAN": 2.86}, "its_width_at_0_K_eV": {"HSE06": 0.78, "DD-r²SCAN": 0.81, "HISS": 0.82, "r²SCAN": 0.78}, "doubts_on_the_cross_section": "In HSE06 the capture releases over three times its relaxation energy, where one vibration gives far too little, and other routes usually take over. An attractive centre often captures much faster through its hydrogen-like states.", "direct_multiphonon_cross_section_at_300_K_cm²": {"HSE06": "under 1e-24", "DD-r²SCAN": "under 1e-24", "HISS": "under 1e-24", "r²SCAN": 2.5e-23}, "in_HSE06": {"coupling_eV_per_u½Å": 0.016, "coupling_taken_at": "Ge_N(-2)", "Sommerfeld_factor_at_300_K": 62.0}}, "agreement_between_methods": {"the_level_lies": {"in the gap's upper half": "HSE06, DD-r²SCAN, HISS and r²SCAN"}, "the_lower_barrier_on_the_curves_is": {"the electron's": "HSE06, DD-r²SCAN, HISS and r²SCAN"}, "the_electron's_capture_is": {"not inverted": "HSE06, DD-r²SCAN, HISS and r²SCAN"}, "the_hole's_capture_is": {"inverted": "HSE06, DD-r²SCAN, HISS and r²SCAN"}, "range_of_λ_among_the_hybrids_as_percent_of_its_mean": 9}, "atoms_in_HSE06": {"orbital_that_takes_the_carrier": "By Löwdin's projections at x = 0.5 and one k-point, which can make like atoms differ, it has 29% on Si3 (mostly p), 11% on Si4 (mostly p), 11% on Si5 (mostly p), 10% on N2 (mostly p), 10% on N1 (mostly p) and 7% on N4 (mostly p), and 4% on the half of the atoms that is furthest from the defect.", "bonds_and_near_distances_that_change_most_Å_from_-2_to_-3": ["Si5–Si3 2.698 → 2.427", "Si4–Si3 2.689 → 2.420", "Si5–N6 1.786 → 1.907", "Si4–N5 1.787 → 1.908", "N3–Si3 1.771 → 1.830", "N4–Si6 1.723 → 1.682"], "columns": "atom | place at x = 0, in Å from the defect's middle | move to x = 1, in Å | moments at x = 0 and 1, in μB | Bader charges likewise", "nearest_atoms": ["Ge1 | 0.56 -0.10 0.00 | 0.01 -0.02 0.00 | 0.01 0.00 | -0.80 -0.81", "Si1 | -0.53 1.06 -1.55 | 0.01 -0.01 0.00 | 0.00 0.00 | 2.23 2.21", "Si2 | -0.53 1.06 1.55 | 0.01 -0.01 0.00 | 0.00 0.00 | 2.23 2.21", "Si3 | -0.20 -2.16 0.00 | 0.11 -0.08 0.00 | 0.26 0.00 | 2.40 1.83", "N1 | 0.38 -2.38 1.72 | -0.05 -0.01 0.06 | 0.10 0.00 | -2.44 -2.41", "N2 | 0.37 -2.38 -1.73 | -0.05 -0.01 -0.06 | 0.10 0.00 | -2.44 -2.41", "N3 | -1.95 -2.43 -0.01 | 0.04 0.00 0.00 | 0.00 0.00 | -2.41 -2.40", "N4 | 2.89 -2.33 0.00 | 0.16 -0.03 0.00 | 0.06 0.00 | -2.44 -2.40", "Si4 | 1.99 -2.84 -1.42 | -0.09 0.02 0.16 | 0.10 0.00 | 3.14 3.01", "Si5 | 1.99 -2.84 1.42 | -0.09 0.02 -0.16 | 0.10 0.00 | 3.14 3.02", "Si6 | 4.25 -1.27 0.00 | 0.08 0.01 0.00 | 0.02 0.00 | 3.18 3.18", "N5 | 2.84 -2.30 -2.89 | -0.03 0.01 0.05 | 0.00 0.00 | -2.39 -2.37", "N6 | 2.85 -2.31 2.90 | -0.03 0.01 -0.04 | 0.00 0.00 | -2.39 -2.37"]}, "curves_in_HSE06": {"columns": "x | Q in u½Å | the cell's energy in eV above its own minimum, of Ge_N(-2) | of Ge_N(-3). Brackets mark a point that the curve leaves out, as one charge's electrons are changing their state there or before it, and a dash one that wasn't obtained.", "points": ["-1.64 | -3.38 | 2.662 | –", "-1.18 | -2.43 | 1.389 | –", "-0.73 | -1.50 | 0.568 | (2.509)", "-0.32 | -0.67 | 0.121 | 1.876", "0.00 | 0.00 | 0.000 | 1.272", "0.25 | 0.51 | 0.081 | 0.801", "0.50 | 1.03 | 0.341 | 0.392", "1.00 | 2.06 | 1.475 | 0.000", "1.29 | 2.66 | (2.270) | 0.170", "1.54 | 3.18 | – | 0.621", "1.80 | 3.70 | – | 1.420", "2.05 | 4.23 | – | 2.621"]}, "host_crystal": {"primitive_cell_Å": ["0.0000 0.0000 -2.9061", "3.8027 -6.5865 0.0000", "-7.6055 0.0000 0.0000"], "supercell_matrix": [[0, 2, 1], [0, 1, -1], [-4, -1, 0]], "nearest_image_Å": 13.2, "means_over_directions_in_r²SCAN": {"optical_permittivity": 4.02, "static_permittivity": 7.75, "mean_longitudinal_optical_phonon_meV": 130}, "masses_of_one_band_and_valley_in_HSE06": {"electron": {"density_of_states": 0.71, "harmonic_mean": 0.47}, "hole": {"density_of_states": 1.0, "harmonic_mean": 0.96}}}, "notes_on_the_results": {"notes_with_values_in_HSE06_unless_they_name_another_method": ["In Ge_N(-2), Ge has left its site.", "Ge_N(-2) is never the lowest charge (a negative U), by at least 0.33 eV: -1 and -3 are equal at 5.42 eV from the valence band's edge.", "In Ge_N(-3), Ge has left its site."]}, "run_times": ["HSE06 relaxation and search for lower electronic states in our DFT code, 3 runs (168 atoms): 19 to 25 s each on one H200.", "HSE06 in our DFT code: both charges' relaxations, the points of both curves, and the searches for lower electronic states (168 atoms): 98 s on one H200.", "HSE06 relaxation of the perfect supercell, and band edges in the primitive cell, in our DFT code (168 atoms): 27 s on one H200.", "HSE06 electron–phonon couplings with the band edges in our DFT code (168 atoms): 83 s on one H200.", "DD-r²SCAN in our DFT code: both charges' relaxations, the points of both curves, and the searches for lower electronic states (168 atoms): 148 s on one H200.", "DD-r²SCAN relaxation of the perfect supercell, and band edges in the primitive cell, in our DFT code (168 atoms): 17 s on one H200.", "HISS in our DFT code: both charges' relaxations, the points of both curves, and the searches for lower electronic states (168 atoms): 169 s on one H200.", "HISS relaxation of the perfect supercell, and band edges in the primitive cell, in our DFT code (168 atoms): 37 s on one H200.", "r²SCAN in our DFT code: both charges' relaxations, the points of both curves, and the searches for lower electronic states (168 atoms): 394 s on 32 vCPUs (AMD EPYC).", "r²SCAN relaxation of the perfect supercell, and band edges in the primitive cell, in our DFT code (168 atoms): 12 s on 32 vCPUs (AMD EPYC)."]}